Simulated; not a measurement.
{"formula": "Cu2ZnSiSe3S", "space_group": "Cm", "property": "Seebeck coefficient against doping and temperature", "of": {"carriers": "holes"}, "method": {"name": "Boltzmann equation at a constant relaxation time, on r²SCAN's bands with spin–orbit coupling", "program": "The DFT code and BoltzTraP2 26.3.1", "known_error": "In our tests on 18 doped crystals with gaps under 1 eV in r²SCAN, it missed 76 measured coefficients by 24 μV/K in the median, and nine in ten by under 100."}, "notes": ["BoltzTraP2 interpolated the bands from 428 k-points that symmetry leaves distinct, and misses further points near the edges by about 1 meV.", "Each mass is that of one parabolic band with as many holes and the same conductivity or Seebeck coefficient. Those are of the holes alone, and count the undoped crystal's own among them.", "The values without an axis are for grains of all orientations side by side. In so low a symmetry the axes are the conductivity's principal ones, which are found anew at each doping and temperature.", "While one sign of carrier conducts, the coefficient depends on how the relaxation time changes with energy, and not on its length. The second set of values has scattering in proportion to the density of states, which in doped crystals missed measurements by more, nearly always falling short, and sometimes had the wrong sign.", "Doping only moves the Fermi level in the static crystal's bands, which is crude at 10²¹ per cm³. Phonon drag and polarons are left out, and whether the crystal can be so doped or so heated isn't calculated.", "The remaining notes are on the crystal's structure and ground state.", "r²SCAN puts Cu's and Ag's filled d levels too high, so such a compound's gap is typically 0.6 to 1.1 eV too narrow, and can close."], "caution": "Some of these results are doubtful; see the notes after them.", "values": {"net_doping_per_cm3": [1e+18, 1e+19, 1e+20, 1e+21], "seebeck_coefficient_microvolt_per_K": {"300 K": [529, 336, 169, 82], "600 K": [672, 475, 287, 144], "900 K": [669, 554, 361, 187]}, "seebeck_coefficient_with_scattering_by_density_of_states_microvolt_per_K": {"300 K": [413, 226, 91, 3], "600 K": [550, 354, 172, 43], "900 K": [-261, 409, 243, 88]}, "seebeck_coefficient_by_axis_microvolt_per_K": {"best conducting": {"300 K": [511, 319, 160, 87], "600 K": [666, 469, 284, 147], "900 K": [679, 552, 358, 186]}, "second": {"300 K": [527, 333, 162, 86], "600 K": [657, 460, 271, 155], "900 K": [674, 575, 380, 202]}, "third": {"300 K": [574, 380, 196, 70], "600 K": [700, 502, 310, 128], "900 K": [649, 537, 343, 172]}}, "conductivity_over_relaxation_time_1e18_per_ohm_m_s": {"300 K": [0.034, 0.34, 3.2, 25], "600 K": [0.028, 0.28, 2.7, 23], "900 K": [0.025, 0.23, 2.3, 20]}, "conductivity_over_relaxation_time_by_axis_1e18_per_ohm_m_s": {"best conducting": {"300 K": [0.048, 0.47, 4.1, 31], "600 K": [0.036, 0.36, 3.4, 29], "900 K": [0.031, 0.29, 2.9, 25]}, "second": {"300 K": [0.033, 0.33, 3.1, 23], "600 K": [0.026, 0.25, 2.4, 21], "900 K": [0.022, 0.21, 2.1, 19]}, "third": {"300 K": [0.02, 0.2, 2.3, 21], "600 K": [0.022, 0.22, 2.2, 19], "900 K": [0.021, 0.2, 1.9, 16]}}, "undoped_seebeck_coefficient_microvolt_per_K": {"600 K": -564, "900 K": -386}, "undoped_seebeck_coefficient_with_scattering_by_density_of_states_microvolt_per_K": {"600 K": -826, "900 K": -537}, "undoped_seebeck_coefficient_by_axis_microvolt_per_K": {"best conducting": {"600 K": -503, "900 K": -351}, "second": {"600 K": -636, "900 K": -415}, "third": {"600 K": -557, "900 K": -394}}, "undoped_conductivity_over_relaxation_time_1e18_per_ohm_m_s": {"600 K": 0.0003, "900 K": 0.015}, "undoped_conductivity_over_relaxation_time_by_axis_1e18_per_ohm_m_s": {"best conducting": {"600 K": 0.00033, "900 K": 0.017}, "second": {"600 K": 0.0003, "900 K": 0.016}, "third": {"600 K": 0.00027, "900 K": 0.013}}, "undoped_carriers_of_each_sign_per_cm3": {"600 K": 1700000000000000.0, "900 K": 1e+17}, "fermi_level_below_the_valence_band_top_eV": {"300 K": [-0.08, -0.02, 0.06, 0.2], "600 K": [-0.25, -0.13, 0.0, 0.17], "900 K": [-0.45, -0.27, -0.09, 0.12]}, "conductivity_mass_in_electron_masses": {"300 K": [0.83, 0.84, 0.89, 1.1], "600 K": [1.0, 1.0, 1.0, 1.2], "900 K": [1.2, 1.2, 1.2, 1.4]}, "seebeck_mass_in_electron_masses": {"300 K": [1.3, 1.4, 1.6, 2.9], "600 K": [2.0, 2.0, 2.1, 2.9], "900 K": [2.5, 2.5, 2.6, 2.9]}, "highest_power_factor_over_relaxation_time_1e10_W_per_m_K2_s": {"300 K": 17, "600 K": 47, "900 K": 71}, "doping_at_that_power_factor_per_cm3": {"300 K": 1e+21, "600 K": 1e+21, "900 K": 1e+21}, "seebeck_coefficient_at_that_power_factor_microvolt_per_K": {"300 K": 82, "600 K": 144, "900 K": 187}, "with_a_coefficient_of_at_least_100_microvolt_per_K": {"highest_power_factor_over_relaxation_time_1e10_W_per_m_K2_s": {"300 K": 12}, "doping_at_that_power_factor_per_cm3": {"300 K": 4e+20}, "seebeck_coefficient_at_that_power_factor_microvolt_per_K": {"300 K": 100}}, "gap_of_these_bands_eV": 0.99}, "structure": {"cell": {"a": 7.674, "b": 7.729, "c": 6.656, "beta": 124.82}, "sites": [["Cu", "4b", 0, 0.235, 0], ["Zn", "2a", 0.4854, 0, 0.4802], ["Si", "2a", 0.9984, 0, 0.4817], ["Se", "2a", 0.6321, 0, 0.2303], ["Se", "4b", 0.1197, 0.2372, 0.736], ["S", "2a", 0.1079, 0, 0.2447]], "relaxed_in": "r²SCAN", "starting_structure": "a calculated one from the Open Quantum Materials Database"}, "ground_state": {"method": "r²SCAN", "program": "dft", "energy_above_hull_meV_per_atom": 10, "magnetic_order": "none"}, "notes_on_the_results": {"notes": ["The undoped crystal's own electrons and holes change the coefficient by 10 μV/K or more up to 10¹⁸ per cm³ at 900 K, and the second set's often at heavier doping and lower temperature too. Those values hang on the gap, and on giving electrons and holes the same relaxation time. r²SCAN usually makes a gap too narrow. HSE06 gives these bands a gap of 1.75 eV.", "The bands have a gap of 0.99 eV, against a gap of 1.01 eV without spin–orbit coupling.", "Within 0.3 eV of their top, the valence bands have maxima at Γ (one valley), at Γ (one valley, 0.05 eV lower) and at the zone-boundary point k = (1, 0, −0.5) (one valley, 0.19 eV lower). Here k is in the reciprocal axes of the conventional cell. Valleys with a barrier of under 15 meV between them count as one.", "The undoped values hang on the gap, and the coefficient above all on the assumption that electrons and holes have the same relaxation time. At 600 K they hold only for a perfect crystal, since a real one's defects can outnumber so few carriers. At 600 K the coefficient can be tens of μV/K off, since the sums count no state over 18 kT from the Fermi level. At 300 K the gap is too wide for the sums to give them.", "The highest power factor is sought among the dopings of 10¹⁷ to 10²¹ per cm³ that give the coefficient the carriers' own sign, and leave the Fermi level within 0.5 eV of the gap. At 300, 600 and 900 K it is still rising at one of those limits. At 300 K its coefficient is under 100 μV/K in size, so the carriers' own conduction of heat would leave a poor thermoelectric."]}, "run_times": {"this_property": ["r²SCAN+SOC single point with band energies, 4 runs (8 atoms, 60 k-points): from 19 s (bands at 13 k-points) to 66 s (bands at 262 k-points) on 16 vCPUs (AMD EPYC), summing to 2.7 min.", "BoltzTraP2, band interpolation and Boltzmann transport (8 atoms, 12 bands, 428 irreducible k-points): 28 s on 4 vCPUs (AMD EPYC).", "BoltzTraP2, band interpolation and search for valleys (8 atoms, 12 bands, 428 irreducible k-points): 21 s on 4 vCPUs (AMD EPYC).", "Together these used 46 vCPU-minutes."]}}